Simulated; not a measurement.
{"material": "amorphous SiO₂/largely crystalline HfO₂ with an oxide layer of 75% Zr and 25% Lu", "family": "dipole layers between amorphous silica and largely crystalline hafnia", "design": {"dopant": "Zr", "codopant": "Lu", "share": 25}, "added_cations_1e14_per_cm2": {"Lu": 1.81, "Zr": 5.44}, "method": "Learned potentials made this structure. NEP89 quenched the two films, and PET-MAD relaxed them, and then, with every mass set to 25 u, melted the middle of the stack at 5000 K, held it at 3200 K for 4.5 ps, cooled it to 1400 K in 9 ps and then to 100 K, and relaxed it. r²SCAN at 500 eV (PAW, Γ point, dipole correction) then relaxed it for up to 12 steps, towards 0.12 eV/Å. Atoms tagged 0 stayed where the potentials put them, and those tagged 2 moved as one body. The undoped stacks' and crystalline oxides' values were calculated beforehand in the DFT code, with the same PAW files. A threshold shift is the vacuum step of a blank, which is the same stack with a layer of HfO₂, less this stack's.", "check_against_measurements": "This method missed its check: for six elements, differences between mean shifts were 0.32 V off, where 0.25 was allowed and predicting no change gives 0.44. That supports a large change's direction, and not its size. The other quantities are unchecked. No measured shift was compared for Lu. No measured shift was compared for Zr.", "limits": "There is no silicon channel, gate metal or fixed charge, and the layer was put at the interface by hand. The potentials have no explicit long-range electrostatics. PET-MAD's energies favour large dipoles more than r²SCAN's do, so it probably exaggerates differences between layers. The slab's free faces can set its gap. The melt's height is fixed by an assumed volume for each oxide, which the added thickness mostly repeats.", "note": "This is one small glass. Its step scatters from glass to glass by 0.6 to 1.2 V, depending on the layer, so only the mean of many is a prediction. A state's shares are as the DFT code divides it among the atoms, and another division would give other shares.", "zero_of_the_shifts": "The blank only adds HfO₂ to HfO₂, which should shift nothing, yet its vacuum step lies 0.26 ± 0.05 V from that of the stack with no layer, for an unknown cause. So the zero of these shifts is unsure by about that much, and those from the blank were mostly more negative than the measured ones. This layer's mean shift is negative from the blank and positive from the stack with no layer, so the calculation doesn't show which way it moves a threshold.", "threshold_shift_of_all_cells_V": {"mean": -0.093, "standard_error": 0.061, "cells": 127, "mean_from_the_stack_with_no_layer": 0.165}, "r2SCAN": {"vacuum_step_hafnia_less_silica_eV": -1.042, "slab_gap_eV": 4.006, "highest_filled_state_shares": {"O": 0.95, "Si": 0.0, "Hf": 0.05, "Lu": 0.0, "Zr": 0.0}, "lowest_empty_state_shares": {"O": 0.37, "Si": 0.0, "Hf": 0.25, "Lu": 0.0, "Zr": 0.38}, "threshold_shift_V": -0.813, "largest_force_left_eV_per_angstrom": 0.085, "dopants": {"Lu": {"effective_coordination_number": 6.27, "oxygen_bond_angstrom": 2.245, "share_of_its_oxygens_on_Si": 0.5, "share_of_its_oxygens_on_Hf": 0.5}, "Zr": {"effective_coordination_number": 5.06, "oxygen_bond_angstrom": 2.081, "share_of_its_oxygens_on_Si": 0.33, "share_of_its_oxygens_on_Hf": 0.67}}, "Si_O_Si_bridges": 42, "oxygens_on_one_Si": 13, "O_O_bonds": 0}, "structure_from_the_learned_potentials": {"cell_angstrom": [10.5, 10.5, 29.0], "elements": "O O O O O O O O O O Si O O Si O Si O Si Si Si O O Si O Si Si O O O O O O O O O Si Si Si Si O O O O Si Si Si Si O O O O O O Si O Si Si Si O Si Si O O O Si O O O O O O O Hf O O Hf O O O Hf Hf O Hf O Hf Hf Hf Hf O Hf O O Hf O O O Hf Hf Hf O O O O O O O O O O O O Hf Hf O Hf Hf O O O Hf O O Hf O O O O O Hf O O O O O O Hf O O Hf O O O O Hf O O O Lu O O O Zr O Zr Zr O O O Zr O Zr O Zr O O Lu O", "tags": "00000010100110011001011100111000000101111111001101010010101110101011111111121122221111221121212211222221111222121122121111112121212212212211222211111111111111111111111", "positions_angstrom": [[5.554, 1.892, 6.196], [6.562, 4.452, 5.688], [10.26, 9.547, 7.634], [0.335, 1.472, 8.752], [4.855, 10.169, 7.561], [3.696, 0.195, 5.22], [0.528, 7.11, 10.213], [0.95, 10.071, 5.307], [10.064, 6.673, 12.69], [6.982, 8.707, 7.662], [5.445, 3.518, 6.49], [2.583, 0.134, 11.61], [4.707, 6.606, 13.76], [2.313, 3.588, 6.124], [0.058, 5.784, 7.899], [4.269, 6.458, 9.507], [0.702, 3.794, 13.122], [0.138, 5.9, 6.285], [1.889, 1.726, 8.356], [6.038, 9.342, 11.539], [4.656, 7.613, 8.466], [2.72, 5.979, 9.012], [8.744, 6.009, 13.526], [7.449, 4.034, 10.251], [2.177, 0.62, 5.68], [10.296, 10.442, 8.962], [5.298, 4.693, 11.993], [4.773, 1.58, 11.593], [7.846, 5.196, 12.505], [8.821, 9.131, 5.603], [3.919, 3.954, 6.033], [5.776, 3.847, 8.08], [0.394, 7.495, 5.935], [2.238, 0.575, 7.289], [6.264, 9.827, 5.42], [6.54, 3.319, 16.398], [7.304, 8.705, 6.048], [3.297, 1.506, 11.055], [1.09, 5.853, 9.308], [7.808, 4.568, 19.479], [8.764, 0.05, 9.511], [5.686, 5.675, 9.547], [5.665, 9.421, 9.98], [1.674, 4.118, 11.835], [7.601, 5.665, 6.13], [6.919, 4.729, 8.884], [8.699, 10.22, 11.097], [7.566, 4.464, 16.155], [7.612, 5.646, 7.753], [2.672, 5.278, 12.523], [9.173, 5.46, 5.684], [9.861, 0.573, 11.847], [2.057, 3.175, 7.672], [10.387, 9.056, 6.091], [0.747, 9.884, 10.14], [5.102, 0.3, 6.076], [4.263, 5.879, 12.375], [5.566, 8.991, 8.426], [0.985, 4.626, 10.432], [0.918, 10.429, 11.759], [6.832, 4.113, 11.834], [7.103, 7.134, 5.594], [6.566, 7.936, 12.122], [1.957, 2.213, 5.258], [10.419, 7.809, 11.54], [1.336, 4.87, 5.774], [7.241, 10.474, 11.722], [9.063, 8.625, 11.257], [2.464, 2.778, 11.588], [0.925, 8.841, 12.392], [3.034, 1.556, 9.468], [6.869, 2.732, 12.643], [0.359, 2.174, 14.427], [8.389, 1.941, 20.188], [8.255, 7.088, 20.161], [1.316, 7.291, 22.248], [10.065, 4.831, 17.88], [1.13, 4.549, 19.82], [8.316, 5.926, 23.723], [10.066, 4.626, 23.352], [4.818, 2.042, 22.25], [4.818, 5.923, 23.72], [6.479, 6.054, 19.616], [7.022, 2.294, 17.645], [0.72, 3.224, 18.215], [3.564, 6.796, 16.055], [6.564, 9.875, 23.35], [6.569, 4.63, 23.35], [6.978, 6.928, 17.886], [6.785, 2.865, 19.558], [6.564, 8.402, 21.958], [0.346, 7.101, 15.933], [1.315, 2.04, 22.252], [1.321, 7.139, 20.098], [1.315, 8.731, 23.773], [8.314, 0.673, 23.727], [7.781, 0.619, 16.131], [10.1, 0.5, 19.653], [10.064, 9.877, 23.35], [3.067, 3.152, 21.966], [10.066, 3.152, 21.964], [8.313, 8.732, 23.77], [4.819, 3.482, 23.777], [9.066, 9.596, 16.871], [5.031, 9.742, 12.775], [4.586, 7.155, 20.07], [1.083, 9.629, 18.868], [4.812, 0.673, 23.722], [10.066, 8.402, 21.96], [3.066, 8.403, 21.96], [9.197, 1.53, 15.074], [8.315, 7.29, 22.245], [3.406, 3.04, 16.096], [5.202, 7.929, 15.994], [4.815, 7.291, 22.246], [3.067, 4.626, 23.352], [6.547, 9.949, 17.509], [1.317, 5.922, 23.721], [2.758, 5.006, 15.544], [8.006, 8.624, 18.386], [1.348, 1.791, 20.005], [3.974, 9.838, 19.074], [10.094, 6.0, 19.609], [3.987, 2.319, 14.362], [8.317, 3.483, 23.777], [3.121, 6.258, 18.14], [10.063, 5.874, 21.765], [3.766, 1.227, 17.281], [8.316, 2.04, 22.252], [2.825, 3.319, 18.37], [1.315, 3.48, 23.78], [3.058, 0.624, 21.766], [1.277, 2.797, 16.109], [3.066, 5.875, 21.766], [10.062, 0.624, 21.767], [2.877, 8.138, 19.229], [4.816, 8.731, 23.774], [6.563, 0.625, 21.766], [3.174, 4.998, 19.671], [9.726, 7.456, 18.175], [1.313, 0.672, 23.724], [6.568, 5.874, 21.763], [6.569, 3.153, 21.963], [3.064, 9.878, 23.351], [6.469, 2.081, 15.311], [8.598, 9.773, 19.786], [9.588, 5.167, 14.621], [1.127, 5.864, 14.342], [4.905, 1.969, 20.098], [4.04, 10.202, 15.07], [4.051, 6.866, 11.084], [3.267, 1.255, 19.318], [5.149, 4.485, 19.643], [2.436, 9.662, 14.111], [6.166, 8.187, 14.103], [2.848, 8.471, 17.174], [10.034, 1.666, 18.062], [7.898, 7.084, 14.441], [4.586, 9.837, 16.977], [6.87, 10.094, 14.686], [0.51, 8.822, 16.932], [2.482, 7.675, 14.58], [5.577, 1.372, 13.462], [1.201, 10.078, 15.57], [1.179, 0.736, 13.342], [8.85, 6.023, 16.51], [5.074, 3.935, 16.679]]}, "structure_after_r2SCAN": {"cell_angstrom": [10.5, 10.5, 29.0], "elements": "O O O O O O O O O O Si O O Si O Si O Si Si Si O O Si O Si Si O O O O O O O O O Si Si Si Si O O O O Si Si Si Si O O O O O O Si O Si Si Si O Si Si O O O Si O O O O O O O Hf O O Hf O O O Hf Hf O Hf O Hf Hf Hf Hf O Hf O O Hf O O O Hf Hf Hf O O O O O O O O O O O O Hf Hf O Hf Hf O O O Hf O O Hf O O O O O Hf O O O O O O Hf O O Hf O O O O Hf O O O Lu O O O Zr O Zr Zr O O O Zr O Zr O Zr O O Lu O", "tags": "00000010100110011001011100111000000101111111001101010010101110101011111111121122221111221121212211222221111222121122121111112121212212212211222211111111111111111111111", "positions_angstrom": [[5.554, 1.892, 6.196], [6.562, 4.452, 5.688], [10.26, 9.547, 7.634], [0.335, 1.472, 8.752], [4.855, 10.169, 7.561], [3.696, 0.195, 5.22], [0.606, 7.07, 10.165], [0.95, 10.071, 5.307], [10.128, 6.582, 12.581], [6.982, 8.707, 7.662], [5.445, 3.518, 6.49], [2.663, 0.034, 11.526], [4.828, 6.432, 13.719], [2.313, 3.588, 6.124], [0.058, 5.784, 7.899], [4.298, 6.443, 9.494], [0.749, 3.728, 12.961], [0.138, 5.9, 6.285], [1.889, 1.726, 8.356], [6.083, 9.235, 11.497], [4.656, 7.613, 8.466], [2.77, 5.945, 8.974], [8.838, 5.885, 13.41], [7.498, 3.969, 10.18], [2.177, 0.62, 5.68], [10.296, 10.442, 8.962], [5.357, 4.572, 11.909], [4.875, 1.456, 11.459], [7.902, 5.103, 12.408], [8.821, 9.131, 5.603], [3.919, 3.954, 6.033], [5.776, 3.847, 8.08], [0.394, 7.495, 5.935], [2.238, 0.575, 7.289], [6.264, 9.827, 5.42], [6.628, 3.191, 16.182], [7.304, 8.705, 6.048], [3.379, 1.409, 10.982], [1.14, 5.815, 9.256], [7.91, 4.446, 19.244], [8.778, 0.047, 9.535], [5.73, 5.687, 9.553], [5.696, 9.418, 9.962], [1.763, 4.028, 11.718], [7.601, 5.665, 6.13], [6.919, 4.729, 8.884], [8.738, 10.171, 11.11], [7.625, 4.352, 15.904], [7.612, 5.646, 7.753], [2.757, 5.173, 12.422], [9.173, 5.46, 5.684], [9.915, 0.509, 11.853], [2.057, 3.175, 7.672], [10.387, 9.056, 6.091], [0.784, 9.875, 10.098], [5.102, 0.3, 6.076], [4.346, 5.767, 12.314], [5.566, 8.991, 8.426], [1.058, 4.551, 10.335], [0.984, 10.371, 11.711], [6.895, 4.008, 11.754], [7.103, 7.134, 5.594], [6.632, 7.824, 12.031], [1.957, 2.213, 5.258], [10.472, 7.754, 11.48], [1.336, 4.87, 5.774], [7.274, 10.378, 11.737], [9.118, 8.576, 11.21], [2.556, 2.683, 11.532], [0.98, 8.776, 12.319], [3.071, 1.519, 9.412], [6.968, 2.617, 12.526], [0.402, 2.107, 14.241], [8.495, 1.83, 19.944], [8.354, 6.978, 19.915], [1.43, 7.183, 21.994], [10.15, 4.695, 17.666], [1.229, 4.431, 19.591], [8.429, 5.818, 23.47], [10.18, 4.518, 23.099], [4.932, 1.934, 21.997], [4.932, 5.815, 23.466], [6.591, 5.928, 19.366], [7.148, 2.19, 17.427], [0.794, 3.09, 17.988], [3.711, 6.651, 15.859], [6.678, 9.767, 23.096], [6.682, 4.522, 23.097], [7.133, 6.788, 17.638], [6.884, 2.747, 19.342], [6.678, 8.294, 21.704], [0.439, 6.993, 15.742], [1.429, 1.932, 21.998], [1.439, 7.033, 19.853], [1.428, 8.623, 23.519], [8.428, 0.565, 23.473], [7.904, 0.506, 16.002], [10.205, 0.378, 19.413], [10.178, 9.769, 23.097], [3.181, 3.044, 21.712], [10.18, 3.044, 21.711], [8.427, 8.624, 23.516], [4.933, 3.374, 23.523], [9.19, 9.489, 16.705], [5.058, 9.604, 12.708], [4.767, 7.085, 19.833], [1.197, 9.554, 18.652], [4.926, 0.565, 23.469], [10.18, 8.294, 21.707], [3.18, 8.296, 21.707], [9.278, 1.425, 14.91], [8.429, 7.182, 21.992], [3.491, 2.905, 15.904], [5.331, 7.823, 15.874], [4.929, 7.183, 21.992], [3.181, 4.518, 23.099], [6.667, 9.839, 17.377], [1.43, 5.814, 23.467], [2.845, 4.876, 15.375], [8.124, 8.512, 18.206], [1.422, 1.698, 19.767], [4.068, 9.716, 18.885], [10.215, 5.882, 19.373], [4.072, 2.188, 14.182], [8.43, 3.375, 23.523], [3.278, 6.094, 17.948], [10.177, 5.766, 21.511], [3.873, 1.105, 17.095], [8.43, 1.932, 21.998], [2.916, 3.18, 18.152], [1.429, 3.372, 23.526], [3.172, 0.516, 21.512], [1.356, 2.672, 15.913], [3.18, 5.767, 21.512], [10.175, 0.516, 21.513], [3.04, 7.979, 19.04], [4.929, 8.623, 23.52], [6.677, 0.517, 21.512], [3.273, 4.806, 19.441], [9.855, 7.343, 17.977], [1.427, 0.564, 23.471], [6.681, 5.767, 21.509], [6.682, 3.045, 21.709], [3.178, 9.77, 23.097], [6.555, 1.929, 15.132], [8.716, 9.65, 19.605], [9.688, 5.021, 14.475], [1.227, 5.755, 14.202], [4.992, 1.85, 19.854], [4.172, 10.102, 14.948], [4.099, 6.822, 11.081], [3.344, 1.12, 19.108], [5.26, 4.365, 19.429], [2.609, 9.544, 13.939], [6.292, 8.07, 14.029], [2.98, 8.31, 16.999], [10.096, 1.551, 17.821], [8.019, 6.97, 14.332], [4.706, 9.711, 16.835], [7.01, 9.934, 14.575], [0.633, 8.706, 16.745], [2.622, 7.556, 14.4], [5.674, 1.242, 13.326], [1.366, 9.928, 15.397], [1.298, 0.669, 13.248], [8.919, 5.902, 16.347], [5.161, 3.792, 16.484]]}, "run_times": ["melt and quench of 2 cells with the learned potential PET-MAD, 64 runs (167 atoms): 2,313 to 8,141 s each on 4 vCPUs (AMD EPYC, Intel Xeon).", "r²SCAN relaxation, 128 runs (167 atoms): 123 to 738 s each on 16 vCPUs (AMD EPYC, Intel Xeon).", "HSE06 single point, 4 runs (167 atoms): 659 to 696 s each on 16 vCPUs (AMD EPYC)."]}